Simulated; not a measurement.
{"material": "amorphous SiO₂/largely crystalline HfO₂ with an oxide layer of 50% P and 50% Y", "family": "dipole layers between amorphous silica and largely crystalline hafnia", "design": {"dopant": "P", "codopant": "Y", "share": 50}, "added_cations_1e14_per_cm2": {"P": 3.63, "Y": 3.63}, "method": "Learned potentials made this structure. NEP89 quenched the two films, and PET-MAD relaxed them, and then, with every mass set to 25 u, melted the middle of the stack at 5000 K, held it at 3200 K for 4.5 ps, cooled it to 1400 K in 9 ps and then to 100 K, and relaxed it. r²SCAN at 500 eV (PAW, Γ point, dipole correction) then relaxed it for up to 12 steps, towards 0.12 eV/Å. Atoms tagged 0 stayed where the potentials put them, and those tagged 2 moved as one body. A threshold shift is the vacuum step of a blank, which is the same stack with a layer of HfO₂, less this stack's. In trials with P alone, no chain of bonds joined the silica to the hafnia in 3 of 16 cells. The shift of such a cell is that of two separate faces with the oxide between them, and not of a bonded gate stack.", "check_against_measurements": "This method missed its check: for six elements, differences between mean shifts were 0.32 V off, where 0.25 was allowed and predicting no change gives 0.44. That supports a large change's direction, and not its size. The other quantities are unchecked. No measured shift was compared for P. Measured with Y alone, in other stacks: −0.14 V for 0.1 nm of its oxide, and −0.22 V for 0.7 nm (Zheng et al., IEEE Transactions on Electron Devices, 2022).", "limits": "There is no silicon channel, gate metal or fixed charge, and the layer was put at the interface by hand. The potentials have no explicit long-range electrostatics. PET-MAD's energies favour large dipoles more than r²SCAN's do, so it probably exaggerates differences between layers. The slab's free faces can set its gap.", "note": "This is one small glass. Its step scatters by about 0.8 V from glass to glass, so only the mean of many is a prediction. A state's shares are as the DFT code divides it among the atoms, and another division would give other shares.", "caution": "Some of these results are doubtful; see the notes after them.", "zero_of_the_shifts": "The blank only adds HfO₂ to HfO₂, which should shift nothing, yet its vacuum step lies 0.26 ± 0.05 V from that of the stack with no layer, for an unknown cause. So the zero of these shifts is unsure by about that much, and those from the blank were mostly more negative than the measured ones.", "threshold_shift_of_all_cells_V": {"mean": -0.352, "standard_error": 0.103, "cells": 126, "mean_from_the_stack_with_no_layer": -0.091}, "r2SCAN": {"vacuum_step_hafnia_less_silica_eV": -0.314, "slab_gap_eV": 4.204, "highest_filled_state_shares": {"O": 0.95, "Si": 0.0, "Hf": 0.05, "P": 0.0, "Y": 0.0}, "lowest_empty_state_shares": {"O": 0.58, "Si": 0.03, "Hf": 0.31, "P": 0.01, "Y": 0.07}, "threshold_shift_V": -1.275, "largest_force_left_eV_per_angstrom": 0.07, "dopants": {"P": {"effective_coordination_number": 3.95, "oxygen_bond_angstrom": 1.539, "share_of_its_oxygens_on_Si": 0.19, "share_of_its_oxygens_on_Hf": 0.56}, "Y": {"effective_coordination_number": 5.27, "oxygen_bond_angstrom": 2.249, "share_of_its_oxygens_on_Si": 0.15, "share_of_its_oxygens_on_Hf": 0.7}}, "Si_O_Si_bridges": 44, "oxygens_on_one_Si": 8, "O_O_bonds": 0}, "structure_from_the_learned_potentials": {"cell_angstrom": [10.5, 10.5, 30.0], "elements": "O Si O O Si O O O O O O O Si Si O O Si Si O O Si O O O O O O Si Si O Si Si O Si Si Si O Si O O O Si Si O O O O O Si Si O O Si Si O O O O O O Si O O O O Si O O O O Si O O O O Hf O O Hf O O O O O O O Hf O O O O O O Hf O O O O Hf O O O Hf Hf O O Hf Hf O O O O O O O O Hf O Hf O Hf Hf O Hf O Hf O Hf O Hf Hf O Hf O O Hf O Hf Hf O O Hf O Hf O P O O Y Y O O O P P O O Y O Y O O O O O O P O", "tags": "111010100010011100000100100111111011000101011111000100100001010010110010122222112211112221212122112212111122211111121222122221212111212122211211111111111111111111111111", "positions_angstrom": [[3.546, 5.653, 10.375], [1.875, 8.139, 11.897], [8.528, 1.978, 12.089], [10.174, 3.996, 5.294], [4.967, 2.258, 11.267], [6.128, 1.006, 5.772], [5.948, 1.317, 10.43], [4.032, 7.667, 8.395], [0.287, 7.834, 7.61], [8.171, 8.088, 7.96], [3.793, 1.265, 11.768], [9.475, 1.37, 5.685], [5.433, 10.312, 6.666], [3.371, 4.221, 9.615], [9.753, 8.473, 9.936], [0.076, 1.687, 10.416], [9.619, 8.668, 8.36], [2.504, 10.096, 6.928], [2.319, 4.42, 5.673], [2.261, 8.677, 6.126], [0.765, 8.012, 6.066], [6.88, 6.925, 10.001], [1.303, 0.606, 6.555], [10.314, 9.224, 5.455], [8.071, 7.902, 12.026], [5.412, 8.695, 6.349], [7.575, 3.194, 5.596], [3.972, 6.035, 11.899], [3.925, 10.143, 11.903], [4.609, 3.372, 10.189], [7.047, 6.644, 11.585], [9.093, 1.177, 10.784], [10.129, 4.207, 9.91], [4.936, 7.294, 7.091], [5.856, 9.472, 14.321], [0.619, 3.217, 10.743], [6.409, 2.52, 7.898], [6.594, 1.3, 8.96], [6.242, 6.45, 7.538], [2.068, 3.403, 10.064], [8.523, 5.543, 8.518], [9.433, 8.58, 11.499], [10.264, 0.127, 6.339], [8.158, 1.12, 9.477], [0.478, 3.588, 12.27], [2.49, 9.561, 12.401], [5.122, 9.83, 12.927], [5.448, 6.694, 12.051], [9.132, 2.937, 6.003], [0.816, 5.0, 5.926], [6.099, 10.469, 8.149], [2.084, 8.003, 10.288], [6.217, 2.586, 6.273], [9.75, 4.507, 8.392], [2.804, 6.968, 12.548], [9.269, 3.171, 7.607], [0.504, 5.069, 7.524], [4.152, 6.164, 6.215], [0.719, 6.55, 5.362], [4.256, 9.403, 10.48], [3.755, 4.588, 6.445], [3.859, 4.624, 12.75], [2.544, 9.824, 8.52], [3.454, 4.271, 8.009], [0.286, 8.082, 12.26], [7.463, 6.754, 8.531], [7.759, 5.317, 12.049], [9.242, 10.226, 11.696], [3.888, 0.28, 6.525], [4.923, 3.544, 5.947], [3.264, 8.684, 9.402], [9.679, 10.195, 7.802], [1.204, 1.628, 20.347], [2.724, 2.472, 22.686], [10.499, 2.463, 22.881], [4.128, 7.713, 23.176], [2.757, 0.715, 24.637], [8.008, 0.715, 24.637], [8.947, 2.481, 16.677], [4.209, 2.822, 14.496], [10.492, 5.96, 22.885], [8.002, 4.214, 24.652], [4.081, 4.07, 21.083], [9.199, 4.145, 21.093], [10.224, 5.395, 14.633], [1.333, 7.555, 19.805], [9.375, 4.21, 23.176], [2.752, 4.212, 24.646], [0.318, 0.708, 24.696], [6.739, 6.247, 19.456], [2.716, 5.958, 22.689], [5.285, 0.161, 15.404], [7.966, 5.958, 22.69], [8.339, 5.908, 20.608], [7.975, 2.474, 22.69], [10.499, 9.458, 22.877], [6.896, 0.852, 20.11], [3.474, 9.439, 19.276], [1.466, 2.463, 24.268], [8.005, 7.711, 24.641], [1.181, 6.334, 17.727], [5.564, 7.718, 24.706], [6.667, 4.732, 17.989], [0.872, 1.572, 18.339], [1.09, 10.163, 18.601], [7.084, 3.619, 19.558], [4.128, 4.214, 23.176], [6.717, 2.466, 24.273], [5.245, 9.463, 22.884], [1.276, 9.226, 15.92], [9.263, 0.54, 21.045], [4.964, 4.469, 17.084], [8.963, 7.747, 21.107], [8.102, 8.69, 18.702], [2.572, 2.766, 18.555], [0.314, 7.711, 24.701], [4.841, 6.3, 15.89], [5.568, 0.714, 24.698], [9.38, 7.709, 23.173], [5.561, 4.214, 24.705], [7.974, 9.525, 20.498], [4.134, 0.716, 23.172], [2.753, 7.711, 24.643], [6.712, 5.963, 24.276], [5.25, 2.467, 22.883], [8.316, 2.346, 20.447], [5.242, 5.966, 22.89], [5.0, 0.158, 19.619], [2.723, 9.462, 22.688], [0.898, 5.113, 16.077], [6.337, 7.936, 18.323], [9.417, 2.143, 18.7], [1.465, 9.458, 24.268], [9.8, 6.032, 19.231], [7.975, 9.461, 22.689], [2.465, 3.292, 20.524], [0.311, 4.21, 24.702], [9.385, 0.71, 23.171], [6.715, 9.463, 24.27], [8.808, 2.406, 14.643], [1.45, 4.987, 19.919], [1.461, 5.958, 24.272], [5.972, 8.929, 20.18], [8.86, 0.697, 13.674], [5.95, 9.846, 17.629], [0.833, 0.16, 15.694], [8.166, 4.218, 16.876], [5.712, 4.867, 14.383], [9.156, 4.184, 13.199], [3.429, 2.99, 16.535], [5.452, 8.007, 14.828], [6.615, 6.522, 16.868], [0.268, 0.3, 14.246], [0.818, 6.22, 19.275], [4.898, 3.838, 13.633], [7.422, 9.94, 14.18], [2.84, 5.156, 15.698], [2.276, 8.448, 17.782], [1.961, 1.129, 16.152], [1.827, 10.048, 20.662], [5.71, 3.004, 12.551], [10.125, 0.639, 16.58], [4.246, 7.468, 17.373], [0.442, 3.31, 16.746], [4.836, 1.425, 17.591], [7.167, 1.352, 16.641], [5.858, 0.608, 16.771], [3.854, 0.83, 21.04]]}, "structure_after_r2SCAN": {"cell_angstrom": [10.5, 10.5, 30.0], "elements": "O Si O O Si O O O O O O O Si Si O O Si Si O O Si O O O O O O Si Si O Si Si O Si Si Si O Si O O O Si Si O O O O O Si Si O O Si Si O O O O O O Si O O O O Si O O O O Si O O O O Hf O O Hf O O O O O O O Hf O O O O O O Hf O O O O Hf O O O Hf Hf O O Hf Hf O O O O O O O O Hf O Hf O Hf Hf O Hf O Hf O Hf O Hf Hf O Hf O O Hf O Hf Hf O O Hf O Hf O P O O Y Y O O O P P O O Y O Y O O O O O O P O", "tags": "111010100010011100000100100111111011000101011111000100100001010010110010122222112211112221212122112212111122211111121222122221212111212122211211111111111111111111111111", "positions_angstrom": [[3.459, 5.671, 10.356], [1.796, 8.148, 11.86], [8.457, 1.978, 12.1], [10.174, 3.996, 5.294], [4.909, 2.272, 11.272], [6.128, 1.006, 5.772], [5.922, 1.367, 10.423], [4.032, 7.667, 8.395], [0.287, 7.834, 7.61], [8.171, 8.088, 7.96], [3.706, 1.272, 11.683], [9.475, 1.37, 5.685], [5.433, 10.312, 6.666], [3.329, 4.226, 9.615], [9.708, 8.502, 9.942], [0.042, 1.666, 10.458], [9.619, 8.668, 8.36], [2.504, 10.096, 6.928], [2.319, 4.42, 5.673], [2.261, 8.677, 6.126], [0.765, 8.012, 6.066], [6.857, 6.904, 9.992], [1.303, 0.606, 6.555], [10.314, 9.224, 5.455], [7.999, 7.892, 12.018], [5.412, 8.695, 6.349], [7.575, 3.194, 5.596], [3.892, 6.041, 11.883], [3.818, 10.161, 11.887], [4.582, 3.419, 10.216], [6.979, 6.628, 11.58], [9.056, 1.164, 10.822], [10.111, 4.186, 9.906], [4.936, 7.294, 7.091], [5.673, 9.515, 14.373], [0.592, 3.2, 10.759], [6.409, 2.52, 7.898], [6.594, 1.3, 8.96], [6.242, 6.45, 7.538], [2.035, 3.384, 10.052], [8.523, 5.543, 8.518], [9.363, 8.576, 11.504], [10.264, 0.127, 6.339], [8.143, 1.093, 9.496], [0.428, 3.585, 12.28], [2.362, 9.595, 12.34], [4.966, 9.876, 12.965], [5.378, 6.677, 12.026], [9.132, 2.937, 6.003], [0.816, 5.0, 5.926], [6.099, 10.469, 8.149], [2.019, 7.999, 10.251], [6.217, 2.586, 6.273], [9.75, 4.507, 8.392], [2.748, 7.006, 12.524], [9.269, 3.171, 7.607], [0.504, 5.069, 7.524], [4.152, 6.164, 6.215], [0.719, 6.55, 5.362], [4.207, 9.372, 10.503], [3.755, 4.588, 6.445], [3.718, 4.63, 12.717], [2.544, 9.824, 8.52], [3.454, 4.271, 8.009], [0.214, 8.048, 12.242], [7.463, 6.754, 8.531], [7.678, 5.299, 12.055], [9.169, 10.215, 11.732], [3.888, 0.28, 6.525], [4.923, 3.544, 5.947], [3.236, 8.665, 9.402], [9.679, 10.195, 7.802], [0.909, 1.648, 20.429], [2.426, 2.525, 22.783], [10.2, 2.516, 22.978], [3.83, 7.766, 23.273], [2.458, 0.768, 24.734], [7.71, 0.768, 24.734], [8.711, 2.524, 16.731], [3.941, 2.863, 14.52], [10.194, 6.013, 22.982], [7.704, 4.267, 24.748], [3.812, 4.118, 21.17], [8.892, 4.189, 21.187], [10.029, 5.393, 14.665], [1.117, 7.558, 19.916], [9.077, 4.263, 23.273], [2.454, 4.265, 24.743], [0.019, 0.762, 24.792], [6.487, 6.281, 19.52], [2.417, 6.011, 22.786], [5.094, 0.209, 15.438], [7.667, 6.011, 22.788], [8.055, 5.96, 20.71], [7.676, 2.527, 22.787], [10.2, 9.511, 22.974], [6.605, 0.908, 20.198], [3.207, 9.516, 19.315], [1.168, 2.516, 24.365], [7.706, 7.764, 24.738], [0.904, 6.359, 17.828], [5.265, 7.771, 24.803], [6.421, 4.777, 18.044], [0.61, 1.585, 18.432], [0.796, 10.174, 18.692], [6.81, 3.642, 19.598], [3.83, 4.267, 23.272], [6.418, 2.519, 24.37], [4.946, 9.516, 22.981], [1.026, 9.238, 16.007], [8.97, 0.591, 21.129], [4.723, 4.507, 17.124], [8.656, 7.802, 21.208], [7.835, 8.739, 18.805], [2.352, 2.738, 18.638], [0.015, 7.764, 24.798], [4.613, 6.349, 15.958], [5.27, 0.767, 24.795], [9.082, 7.762, 23.27], [5.263, 4.267, 24.802], [7.681, 9.582, 20.606], [3.836, 0.769, 23.269], [2.454, 7.764, 24.74], [6.414, 6.016, 24.373], [4.951, 2.52, 22.98], [8.043, 2.398, 20.516], [4.943, 6.019, 22.987], [4.722, 0.236, 19.676], [2.424, 9.515, 22.785], [0.635, 5.148, 16.166], [6.09, 7.988, 18.418], [9.149, 2.181, 18.752], [1.166, 9.512, 24.365], [9.556, 6.081, 19.374], [7.676, 9.514, 22.786], [2.237, 3.28, 20.609], [0.012, 4.263, 24.799], [9.087, 0.764, 23.268], [6.416, 9.516, 24.367], [8.631, 2.414, 14.673], [1.208, 4.986, 19.983], [1.162, 6.011, 24.369], [5.678, 8.992, 20.238], [8.697, 0.709, 13.716], [5.71, 9.889, 17.679], [0.613, 0.177, 15.773], [7.931, 4.256, 16.936], [5.486, 4.875, 14.427], [9.078, 4.164, 13.202], [3.158, 3.04, 16.595], [5.247, 8.057, 14.874], [6.359, 6.576, 16.941], [0.086, 0.309, 14.306], [0.576, 6.235, 19.382], [4.691, 3.84, 13.67], [7.246, 9.969, 14.225], [2.564, 5.183, 15.785], [2.0, 8.467, 17.875], [1.743, 1.133, 16.221], [1.568, 10.075, 20.745], [5.548, 2.977, 12.632], [9.893, 0.672, 16.628], [3.967, 7.507, 17.404], [0.221, 3.332, 16.81], [4.604, 1.478, 17.612], [6.945, 1.389, 16.7], [5.634, 0.647, 16.822], [3.568, 0.892, 21.104]]}, "notes_on_the_results": {"known_limit": "The melt's height was fixed by an assumed volume for each oxide, mostly near its crystal's, so the added thickness largely repeats that input, and says little about which volumes suit a glass. Also, the blank's own HfO₂ opens about two Si–O–Si bridges a cell, and leaves about four more oxygens on one Si, so a gain in bridges against the blank needn't mean that a layer makes any. "}, "run_times": ["melt and quench of 2 cells with the learned potential PET-MAD, 64 runs (168 atoms): 2,067 to 4,628 s each on 4 vCPUs (AMD EPYC, Intel Xeon).", "r²SCAN relaxation, 128 runs (168 atoms): 126 to 1,154 s each on 16 vCPUs (AMD EPYC, Intel Xeon).", "HSE06 single point, 4 runs (168 atoms): 426 to 1,003 s each on 16 vCPUs (AMD EPYC, Intel Xeon)."]}